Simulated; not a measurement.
{"property": "energy of a planar fault in a random alloy", "host": "AlN", "host_structure": "wurtzite", "alloy": "Al(1−x)In(x)N at x = 0.5", "fault": "I2 stacking fault on (0 0 0 1)", "series": ["The I2 stacking fault on (0 0 0 1) in wurtzite Al(1−x)In(x)N"], "definition": "The energy is the excess over the same cell before it slips, for each unit of area. It's the mean over six planes, each slipped in turn in its three directions, with no atoms changing places, and so with no segregation. The alloy is taken as random, in the host's structure, and needn't be stable so.", "method": "r²SCAN, with plane waves and PAW, in a leaning periodic cell of 144 atoms with no vacuum, and one fault in its 16 Å. The cell is a special quasirandom one of our own making, with as many guests in each plane, annealed so that their pairs, and the changes in those on slipping, are near a random alloy's. Its volume and c/a and atoms were relaxed. After each slip the atoms and the cell's height relaxed again. The plane waves faded out smoothly about a cutoff of 510 eV, with Gaussian smearing of 0.02 eV, and energies are taken to zero width. It was relaxed on 2×2×1 k-points, and its energy is on 3×3×2. The DFT code's search for lower electronic states ran on each final structure, and included magnetic ones. HSE06 and PBEsol repeated every slip as single points on r²SCAN's structures, at 480 and 480 eV. The structures were scaled by 1.002 for PBEsol, which brings the pure host to that functional's own volume. HSE06 took the coarser mesh, and its energies add r²SCAN's change from that to the finer one. There is no spin–orbit coupling, and no vibration or temperature. r²SCAN took 3 such cells, from different seeds, and the energy is their mean. The other methods took the first alone, and add r²SCAN's change from that to the mean. The details below are the first's.", "known_errors": "The changes from the pure host missed their check against six measured alloys, of Cu, Ag, Ni and Ge. All fell, as measured, but five fell too far, and the median error was 91% (19 mJ/m²). In Cu that can take the energy below zero, where the measured ones stay positive. The one semiconductor was GeSi, whose measured change is within its own error. Real alloys needn't be random. Denser k-meshes moved three metallic alloys' energies by about 2 mJ/m² or less, which is up to a third of a small one. Six pure metals in this short cell were within 3 mJ/m² of their own records, which is 16% for Ag. Dilute cells from different seeds can be alike, and then understate the error.", "doubts": ["Some of these results are doubtful; see the notes after them."], "fault_energy_mJ_per_m2": {"r2SCAN": 90.9, "HSE06": 106, "PBEsol": 76.1}, "agreement": "The methods agree on the sign. They span 29.9, or 33% of their mean size.", "by_cell_r2SCAN_mJ_per_m2": [91.7, 76.9, 104], "by_slip_mJ_per_m2": {"r2SCAN": [86.4, 80.8, 121, 168, 94.4, 75.7, 87.5, 67.2, 101, 26.8, 25.9, 95.2, 108, 69.2, 151, 133, 68.7, 90.3], "HSE06": [102, 96.8, 135, 181, 111, 91.2, 104, 83.8, 117, 45.5, 43.7, 109, 122, 83.8, 164, 148, 86.2, 107], "PBEsol": [71.7, 65.4, 102, 146, 79.9, 62.2, 74.9, 56.2, 85.8, 20.5, 18.6, 81.2, 90.4, 54.8, 129, 114, 55.6, 75.8]}, "standard_deviation_of_single_slips_r2SCAN_mJ_per_m2": 36.6, "at_the_fault_r2SCAN": {"on_the_coarser_mesh_mJ_per_m2": 95.5, "expansion_along_the_normal_ang": 0.031, "bonds_across_a_plane": {"Al–N": {"count": 18.0, "mean_ang": 1.922}, "In–N": {"count": 18.0, "mean_ang": 2.144}}}, "before_the_slip_r2SCAN": {"a_ang": 3.319, "c_ang": 5.358, "a_over_the_host's": 1.0683, "bonds_in_the_cell": {"Al–N": {"count": 144.0, "mean_ang": 1.922}, "In–N": {"count": 144.0, "mean_ang": 2.143}}, "mean_bader_charges_e": {"Al": 2.49, "In": 1.55, "N": -2.02}, "cell_ang": [[9.958, -5.749, 0.0], [0.0, 11.499, 0.0], [0.0, 0.0, 16.073]], "atoms_ang": ["Al 1.788 0.977 0.393", "In 3.297 3.736 0.341", "Al 4.953 0.906 0.233", "In 6.693 3.750 0.377", "Al 8.338 0.923 0.261", "In 0.012 9.578 0.385", "Al 1.564 6.789 0.436", "Al 3.249 -1.857 0.390", "In 4.901 6.753 0.336", "In 6.655 -1.831 0.209", "In 8.385 -4.779 0.250", "Al 0.035 3.897 0.315", "N 1.875 0.860 2.331", "N 3.502 3.673 2.487", "N 4.862 1.058 2.142", "N 6.664 4.048 2.546", "N 8.438 1.140 2.167", "N -0.032 9.647 2.548", "N 1.568 6.927 2.379", "N 3.120 -1.988 2.317", "N 4.719 6.588 2.502", "N 6.615 -1.931 2.341", "N 8.333 -4.996 2.359", "N 0.020 3.801 2.201", "Al 3.371 1.857 3.026", "Al 4.949 4.751 3.068", "In 6.613 1.933 2.991", "Al 8.330 4.800 3.103", "Al -0.050 7.795 3.010", "Al 1.625 -0.956 2.999", "Al 3.215 7.709 2.959", "In 4.862 -0.916 2.958", "In 6.607 -3.948 3.008", "In 8.339 -0.852 2.965", "In 0.080 1.829 3.023", "In 1.748 4.827 2.933", "N 3.341 1.830 5.013", "N 4.859 4.642 4.971", "N 6.590 1.740 5.126", "N 8.408 4.899 5.006", "N -0.233 7.846 4.970", "N 1.503 -0.851 4.932", "N 3.317 7.736 4.853", "N 4.967 -0.758 5.080", "N 6.845 -3.921 5.117", "N 8.368 -0.727 5.089", "N 0.036 1.715 5.202", "N 1.842 4.670 5.071", "Al 1.704 0.920 5.662", "Al 3.354 3.692 5.621", "Al 4.977 0.979 5.750", "In 6.697 3.801 5.676", "Al 8.246 1.043 5.693", "Al -0.035 9.705 5.620", "In 1.561 6.738 5.557", "In 3.251 -1.817 5.692", "In 4.979 6.663 5.680", "In 6.660 -1.875 5.710", "Al 8.350 -4.853 5.745", "In 0.027 3.786 5.694", "N 1.835 0.883 7.591", "N 3.379 3.593 7.546", "N 5.052 0.943 7.720", "N 6.865 3.707 7.818", "N 8.148 1.036 7.584", "N 0.013 9.835 7.604", "N 1.628 6.727 7.669", "N 3.327 -1.693 7.845", "N 5.124 6.731 7.845", "N 6.449 -2.027 7.830", "N 8.131 -4.884 7.669", "N -0.070 3.802 7.791", "Al 3.398 1.811 8.226", "In 5.054 4.662 8.395", "Al 6.672 1.902 8.349", "Al 8.291 4.835 8.344", "In -0.084 7.768 8.359", "Al 1.668 -0.882 8.266", "In 3.331 7.734 8.382", "Al 5.002 -0.926 8.375", "Al 6.668 -3.829 8.401", "In 8.185 -0.921 8.456", "In -0.008 1.794 8.374", "In 1.714 4.727 8.383", "N 3.370 1.882 10.108", "N 5.147 4.624 10.551", "N 6.862 1.969 10.292", "N 8.153 4.934 10.289", "N -0.067 7.474 10.530", "N 1.611 -0.950 10.146", "N 3.125 7.507 10.492", "N 5.189 -1.043 10.279", "N 6.794 -3.705 10.342", "N 8.240 -0.927 10.604", "N -0.198 2.024 10.555", "N 1.457 4.805 10.546", "In 1.644 1.003 10.983", "In 3.266 3.773 11.093", "In 5.083 0.970 11.035", "Al 6.767 3.766 11.002", "Al 8.262 0.911 11.093", "In -0.074 9.588 10.988", "Al 1.556 6.637 11.069", "In 3.344 -1.901 10.970", "In 5.048 6.713 11.010", "Al 6.684 -1.916 11.082", "Al 8.226 -4.759 11.035", "Al -0.139 3.878 11.096", "N 1.838 1.094 13.090", "N 3.329 3.629 13.226", "N 5.013 0.954 13.229", "N 6.866 3.622 12.955", "N 8.089 0.839 13.007", "N -0.088 9.722 13.111", "N 1.639 6.721 12.935", "N 3.500 -1.767 13.088", "N 5.123 6.787 13.141", "N 6.612 -1.910 13.092", "N 8.124 -4.886 12.977", "N -0.214 3.931 12.990", "Al 3.396 1.844 13.800", "In 5.124 4.715 13.633", "Al 6.650 1.830 13.720", "Al 8.259 4.778 13.622", "In -0.117 7.652 13.689", "In 1.713 -0.887 13.809", "In 3.317 7.718 13.752", "Al 5.019 -0.920 13.754", "Al 6.658 -3.799 13.660", "Al 8.222 -0.947 13.666", "In -0.035 1.924 13.688", "In 1.595 4.779 13.786", "N 3.356 1.727 15.691", "N 4.994 4.763 15.746", "N 6.658 1.682 15.679", "N 8.310 4.764 15.499", "N -0.027 7.536 15.828", "N 1.765 -0.829 15.939", "N 3.072 7.818 15.909", "N 4.799 -0.917 15.702", "N 6.651 -3.815 15.550", "N 8.477 -0.880 15.629", "N 0.266 2.051 15.869", "N 1.559 4.951 15.963"]}, "notes_on_the_results": {"doubts": ["After a slip an atom relaxed by 0.59 Å, so that plane may not have kept its fault."]}, "run_times": ["r²SCAN relaxation of the perfect crystal, in the DFT code (4 atoms): 10 s on 8 vCPUs (AMD EPYC).", "r²SCAN relaxation and single point of the perfect alloy, in the DFT code, 3 runs (144 atoms): 985 to 1,258 s each on 16 vCPUs (AMD EPYC 9755).", "r²SCAN relaxation and single point of the alloy, slipped on one plane, in the DFT code, 54 runs (144 atoms): 343 to 1,558 s each on 16 vCPUs (AMD EPYC, Intel Xeon).", "HSE06 single points on r²SCAN's structures, in the DFT code (144 atoms): 6,208 s on 32 vCPUs (Intel Xeon).", "PBEsol search for the perfect crystal's volume, in the DFT code (4 atoms): 4 s on 8 vCPUs (AMD EPYC).", "PBEsol single points on r²SCAN's structures, in the DFT code, 19 runs (144 atoms): 142 to 674 s each on 16 vCPUs (AMD EPYC, AMD EPYC 9755, Intel Xeon)."]}